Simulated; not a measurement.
{"formula": "Sr3La3Au4", "space_group": "Amm2", "property": "Bader charges", "method": {"name": "r²SCAN, with Bader's analysis of the density", "program": "our DFT code", "known_error": "In our tests on over 100 crystals, our DFT code's and VASP's mean charges of an element differed by 0.01 e in the median, and by about 0.3 e at most, in perchlorates, where our DFT code's match a calculation with all the electrons."}, "notes": ["Sites are numbered by element in the order of the structure's list, and are given only where an element's atoms differ by 0.05 e or more.", "A Bader charge is not an oxidation state: in a salt it's usually smaller, and in an alloy it also counts how the atoms share the space.", "Our own script averages the atoms' charges, and gives any maximum of the density on a bond between two like atoms of a non-metal or metalloid to those atoms.", "Electrons between the atoms, as in an electride, count as an atom's unless the density has a maximum there.", "The values leave out spin–orbit coupling."], "structure": {"cell": {"a": 4.2, "b": 11.939, "c": 12.302}, "sites": [["Sr", "2a", 0, 0, 0], ["Sr", "4e", 0.5, 0.2486, 0.4094], ["La", "2a", 0, 0, 0.3055], ["La", "4d", 0, 0.154, 0.6592], ["Au", "2b", 0.5, 0, 0.522], ["Au", "2b", 0.5, 0, 0.7847], ["Au", "4e", 0.5, 0.1421, 0.1639]], "relaxed_in": "r²SCAN", "starting_structure": "a calculated one from the Alexandria database"}, "values": {"mean_charges_e": {"Sr": 1.04, "La": 1.3, "Au": -1.76}, "charges_of_unlike_sites_e": {"Sr1": 1.3, "Sr2": 0.92, "Au1": -1.7, "Au2": -1.75, "Au3": -1.78}, "mean_basin_volumes_Å3": {"Sr": 25.2, "La": 27.1, "Au": 38.0}}, "ground_state": {"method": "r²SCAN", "program": "our DFT code", "energy_above_hull_meV_per_atom": 54, "magnetic_order": "none"}, "run_times": {"this_property": ["Our DFT code, r²SCAN single point with Bader charges (10 atoms, 288 k-points): 71 s on 4 vCPUs (Intel Xeon)."]}}